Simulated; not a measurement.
{"material": "amorphous SiO₂/largely crystalline HfO₂ with an oxide layer of 75% Dy and 25% Nb", "family": "dipole layers between amorphous silica and largely crystalline hafnia", "design": {"dopant": "Dy", "codopant": "Nb", "share": 25}, "added_cations_1e14_per_cm2": {"Dy": 5.44, "Nb": 1.81}, "method": "Learned potentials made this structure. NEP89 quenched the two films, and PET-MAD relaxed them, and then, with every mass set to 25 u, melted the middle of the stack at 5000 K, held it at 3200 K for 4.5 ps, cooled it to 1400 K in 9 ps and then to 100 K, and relaxed it. r²SCAN in our DFT code at 500 eV (PAW, Γ point, dipole correction) then relaxed it for up to 12 steps, towards 0.12 eV/Å. Atoms tagged 0 stayed where the potentials put them, and those tagged 2 moved as one body. The undoped stacks' and crystalline oxides' values were calculated beforehand in our DFT code, with the same PAW files. A threshold shift is the vacuum step of a blank, which is the same stack with a layer of HfO₂, less this stack's. The learned potential is poor for open 4f shells, so it melted Y in place of Dy, and only the DFT relaxation tells the two apart. There Dy is trivalent, with its 4f electrons held in the core, so their levels are left out of the gap.", "check_against_measurements": "This method missed its check: for six elements, differences between mean shifts were 0.32 V off, where 0.25 was allowed and predicting no change gives 0.44. That supports a large change's direction, and not its size. The other quantities are unchecked. Measured with Dy alone, in other stacks: about −0.25 V from a 1 nm cap, of which an unknown share reached the interface (Van Elshocht et al., Journal of Vacuum Science and Technology B 27, 209, 2009). No measured shift was compared for Nb.", "limits": "There is no silicon channel, gate metal or fixed charge, and the layer was put at the interface by hand. The potentials have no explicit long-range electrostatics. PET-MAD's energies favour large dipoles more than r²SCAN's do, so it probably exaggerates differences between layers. The slab's free faces can set its gap. The melt's height is fixed by an assumed volume for each oxide, which the added thickness mostly repeats.", "note": "This is one small glass. Its step scatters from glass to glass by 0.6 to 1.2 V, depending on the layer, so only the mean of many is a prediction. A state's shares are as our DFT code divides it among the atoms, and another division would give other shares.", "caution": "Some of these results are doubtful; see the notes after them.", "zero_of_the_shifts": "The blank only adds HfO₂ to HfO₂, which should shift nothing, yet its vacuum step lies 0.26 ± 0.05 V from that of the stack with no layer, for an unknown cause. So the zero of these shifts is unsure by about that much, and those from the blank were mostly more negative than the measured ones.", "threshold_shift_of_all_cells_V": {"mean": -0.32, "standard_error": 0.066, "cells": 128, "mean_from_the_stack_with_no_layer": -0.056}, "r2SCAN": {"vacuum_step_hafnia_less_silica_eV": 0.396, "slab_gap_eV": 3.67, "highest_filled_state_shares": {"Si": 0.0, "O": 0.95, "Hf": 0.05, "Dy": 0.0, "Nb": 0.0}, "lowest_empty_state_shares": {"Si": 0.0, "O": 0.35, "Hf": 0.08, "Dy": 0.03, "Nb": 0.54}, "threshold_shift_V": -0.793, "largest_force_left_eV_per_angstrom": 0.076, "dopants": {"Dy": {"effective_coordination_number": 5.45, "oxygen_bond_angstrom": 2.27, "share_of_its_oxygens_on_Si": 0.44, "share_of_its_oxygens_on_Hf": 0.56}, "Nb": {"effective_coordination_number": 4.87, "oxygen_bond_angstrom": 1.943, "share_of_its_oxygens_on_Si": 0.25, "share_of_its_oxygens_on_Hf": 0.58}}, "Si_O_Si_bridges": 42, "oxygens_on_one_Si": 12, "O_O_bonds": 0}, "structure_from_the_learned_potentials": {"cell_angstrom": [10.5, 10.5, 30.0], "elements": "Si O O Si Si Si Si O O Si Si O Si O O O O O O Si O O Si O O O O Si O Si O Si O O O O O O Si O O O Si O Si O Si Si O Si O Si Si O O Si O O O O O O O Si O Si O O O O O O O O O O Hf O O O O O O Hf Hf O Hf Hf Hf Hf O Hf O O Hf Hf Hf O O O O O O Hf Hf O O O O O O O Hf O O Hf O O O O O Hf O Hf O O O O O O O Hf O Hf O Hf Hf O O O Hf O Hf Hf Dy O Dy O Dy Nb O O Dy O O O O Dy O O O O O O Dy Nb", "tags": "1110011111001010100011011001101010001010101110000111001010011011011101011112112112111111121112112111212211211121221112212111221212211211211122111111111111111111111111", "positions_angstrom": [[8.687, 3.286, 14.631], [4.97, 4.79, 10.374], [5.54, 4.394, 12.958], [3.596, 3.694, 6.48], [5.059, 10.08, 8.3], [9.547, 5.752, 16.158], [4.355, 5.276, 13.922], [0.342, 9.817, 12.214], [5.062, 1.611, 15.835], [2.283, 6.676, 11.924], [6.963, 6.134, 8.068], [6.933, 4.547, 8.358], [0.131, 0.326, 10.992], [4.485, 0.013, 5.09], [8.713, 4.789, 15.166], [4.47, 0.942, 7.604], [0.648, 5.322, 16.174], [0.477, 1.61, 7.747], [4.698, 9.013, 7.153], [1.615, 8.083, 6.939], [3.633, 3.956, 14.531], [10.358, 5.966, 9.166], [4.222, 6.594, 6.433], [1.11, 2.934, 12.389], [9.942, 4.032, 10.738], [10.227, 4.294, 7.09], [6.672, 10.283, 8.467], [4.139, 8.716, 10.951], [3.187, 1.477, 12.938], [5.058, 1.201, 6.087], [6.949, 6.094, 11.745], [3.952, 9.093, 5.689], [10.05, 10.353, 9.569], [4.401, 7.62, 5.153], [2.312, 8.982, 5.73], [0.42, 6.954, 6.867], [3.499, 6.06, 12.812], [8.428, 6.353, 7.365], [4.371, 3.464, 9.579], [5.656, 6.439, 7.176], [1.233, 7.427, 12.888], [4.059, 3.789, 8.028], [2.358, 2.074, 11.692], [3.33, 2.872, 10.663], [7.064, 3.181, 9.245], [4.502, 2.638, 5.636], [7.608, 0.792, 7.568], [0.862, 3.185, 7.564], [8.03, 2.126, 8.439], [7.125, 7.493, 10.946], [3.06, 7.551, 10.741], [0.631, 4.826, 10.003], [9.959, 5.845, 7.606], [2.048, 3.235, 6.464], [8.399, 8.214, 11.527], [10.395, 0.1, 8.001], [6.93, 7.132, 9.371], [1.39, 3.783, 8.991], [3.802, 5.15, 5.832], [1.626, 0.966, 10.759], [3.739, 9.363, 12.374], [8.996, 0.065, 7.139], [1.066, 3.321, 17.811], [6.192, 4.724, 11.461], [0.916, 9.347, 7.74], [10.011, 2.97, 11.939], [5.628, 2.436, 9.424], [4.326, 9.678, 9.68], [6.688, 1.162, 6.252], [1.634, 5.469, 11.062], [2.917, 7.122, 7.348], [5.717, 8.33, 11.439], [4.88, 8.164, 19.075], [1.618, 3.512, 20.26], [2.045, 1.16, 15.626], [6.858, 0.29, 24.91], [9.143, 0.688, 19.027], [8.955, 3.434, 13.043], [8.788, 6.067, 23.27], [8.96, 5.258, 17.669], [6.42, 3.296, 20.158], [10.052, 4.027, 22.528], [7.43, 7.826, 18.365], [10.025, 0.751, 16.094], [1.02, 8.953, 17.818], [9.199, 7.21, 15.5], [1.974, 1.882, 18.99], [5.818, 6.479, 20.08], [0.286, 2.414, 21.606], [5.385, 5.867, 23.779], [9.282, 7.53, 21.127], [5.685, 2.418, 21.953], [3.648, 2.105, 17.914], [3.698, 9.458, 23.738], [5.967, 9.808, 19.927], [10.462, 5.951, 21.97], [7.724, 7.645, 22.564], [1.457, 0.901, 20.731], [7.098, 0.7, 18.916], [9.348, 2.52, 19.994], [6.77, 4.868, 24.754], [2.444, 7.271, 18.409], [0.49, 7.568, 23.034], [5.618, 9.909, 23.719], [3.029, 8.66, 19.932], [6.671, 8.294, 20.924], [7.532, 2.733, 22.82], [6.301, 6.099, 22.036], [4.058, 2.518, 20.594], [0.995, 8.799, 19.99], [2.11, 2.53, 22.654], [0.118, 5.657, 19.934], [2.862, 0.602, 22.482], [6.183, 7.938, 23.89], [6.987, 8.563, 14.231], [9.005, 6.933, 19.165], [4.175, 5.163, 20.244], [6.503, 0.322, 22.102], [4.744, 4.154, 22.756], [0.023, 7.181, 17.81], [3.631, 6.598, 24.282], [3.034, 4.14, 21.657], [10.433, 9.853, 14.792], [3.659, 0.212, 16.665], [8.666, 9.324, 23.181], [10.01, 0.858, 22.625], [7.258, 2.602, 14.954], [9.022, 2.454, 24.859], [3.668, 7.578, 21.44], [1.958, 5.693, 22.247], [4.578, 1.344, 23.306], [1.236, 5.386, 18.243], [7.968, 0.278, 15.836], [8.3, 0.983, 23.74], [5.638, 5.53, 18.262], [10.299, 9.34, 21.873], [8.424, 4.11, 23.955], [2.804, 10.177, 18.47], [8.99, 10.005, 20.482], [4.166, 10.205, 20.848], [2.581, 7.726, 23.037], [1.576, 9.657, 22.786], [4.71, 3.714, 18.82], [7.974, 3.713, 18.888], [5.171, 2.306, 13.831], [4.318, 9.802, 14.805], [1.855, 3.378, 15.76], [9.483, 9.602, 17.516], [7.754, 8.64, 16.394], [5.553, 9.413, 13.443], [9.598, 1.502, 11.45], [2.284, 9.092, 16.223], [4.217, 6.693, 17.133], [3.153, 4.824, 17.563], [5.633, 10.174, 17.29], [6.367, 3.111, 17.674], [7.26, 3.648, 10.829], [2.068, 9.997, 13.918], [8.626, 2.083, 17.451], [0.547, 0.733, 17.995], [4.838, 6.28, 15.062], [10.076, 2.529, 15.143], [7.756, 5.528, 19.904], [6.148, 0.52, 12.96], [9.678, 8.259, 13.286], [6.711, 1.362, 16.825]]}, "structure_after_r2SCAN": {"cell_angstrom": [10.5, 10.5, 30.0], "elements": "Si O O Si Si Si Si O O Si Si O Si O O O O O O Si O O Si O O O O Si O Si O Si O O O O O O Si O O O Si O Si O Si Si O Si O Si Si O O Si O O O O O O O Si O Si O O O O O O O O O O Hf O O O O O O Hf Hf O Hf Hf Hf Hf O Hf O O Hf Hf Hf O O O O O O Hf Hf O O O O O O O Hf O O Hf O O O O O Hf O Hf O O O O O O O Hf O Hf O Hf Hf O O O Hf O Hf Hf Dy O Dy O Dy Nb O O Dy O O O O Dy O O O O O O Dy Nb", "tags": "1110011111001010100011011001101010001010101110000111001010011011011101011112112112111111121112112111212211211121221112212111221212211211211122111111111111111111111111", "positions_angstrom": [[8.81, 3.103, 14.588], [5.045, 4.77, 10.363], [5.686, 4.282, 12.914], [3.596, 3.694, 6.48], [5.059, 10.08, 8.3], [9.785, 5.536, 16.093], [4.487, 5.11, 13.855], [0.49, 9.592, 12.054], [5.225, 1.358, 15.679], [2.399, 6.574, 11.92], [6.963, 6.134, 8.068], [6.933, 4.547, 8.358], [0.21, 0.24, 10.995], [4.485, 0.013, 5.09], [8.806, 4.542, 15.258], [4.47, 0.942, 7.604], [0.865, 5.045, 15.983], [0.477, 1.61, 7.747], [4.698, 9.013, 7.153], [1.615, 8.083, 6.939], [3.802, 3.781, 14.468], [10.314, 5.918, 9.183], [4.222, 6.594, 6.433], [1.214, 2.898, 12.431], [9.996, 3.862, 10.705], [10.227, 4.294, 7.09], [6.672, 10.283, 8.467], [4.213, 8.606, 10.903], [3.305, 1.382, 12.88], [5.058, 1.201, 6.087], [7.068, 6.024, 11.685], [3.952, 9.093, 5.689], [10.049, 10.395, 9.564], [4.401, 7.62, 5.153], [2.312, 8.982, 5.73], [0.42, 6.954, 6.867], [3.592, 5.84, 12.733], [8.428, 6.353, 7.365], [4.391, 3.466, 9.579], [5.656, 6.439, 7.176], [1.475, 7.398, 12.951], [4.059, 3.789, 8.028], [2.436, 2.022, 11.696], [3.351, 2.889, 10.659], [7.068, 3.17, 9.226], [4.502, 2.638, 5.636], [7.608, 0.792, 7.568], [0.862, 3.185, 7.564], [8.03, 2.126, 8.439], [7.213, 7.435, 10.904], [3.178, 7.396, 10.699], [0.61, 4.782, 10.012], [9.959, 5.845, 7.606], [2.048, 3.235, 6.464], [8.487, 8.169, 11.44], [10.395, 0.1, 8.001], [6.941, 7.132, 9.338], [1.39, 3.783, 8.991], [3.802, 5.15, 5.832], [1.662, 0.965, 10.735], [3.832, 9.248, 12.309], [8.996, 0.065, 7.139], [1.333, 3.002, 17.601], [6.287, 4.664, 11.43], [0.916, 9.347, 7.74], [10.112, 2.878, 11.974], [5.633, 2.424, 9.407], [4.345, 9.617, 9.663], [6.688, 1.162, 6.252], [1.552, 5.464, 11.101], [2.917, 7.122, 7.348], [5.794, 8.227, 11.374], [5.16, 7.812, 18.923], [1.904, 3.171, 20.104], [2.071, 0.892, 15.523], [7.166, -0.069, 24.767], [9.369, 0.355, 18.877], [9.053, 3.451, 13.019], [9.096, 5.707, 23.126], [9.305, 4.962, 17.621], [6.734, 2.972, 20.03], [10.36, 3.667, 22.385], [7.739, 7.609, 18.267], [10.322, 0.528, 15.976], [1.251, 8.653, 17.678], [9.389, 6.956, 15.369], [2.231, 1.562, 18.836], [6.096, 6.118, 19.981], [0.581, 2.058, 21.464], [5.693, 5.507, 23.636], [9.582, 7.185, 21.005], [5.99, 2.075, 21.817], [3.926, 1.756, 17.808], [4.006, 9.098, 23.594], [6.279, 9.424, 19.788], [10.771, 5.596, 21.834], [8.032, 7.285, 22.42], [1.776, 0.56, 20.588], [7.335, 0.327, 18.708], [9.634, 2.174, 19.855], [7.078, 4.508, 24.61], [2.686, 6.985, 18.208], [0.798, 7.208, 22.89], [5.926, 9.55, 23.576], [3.3, 8.33, 19.761], [6.944, 7.919, 20.808], [7.84, 2.374, 22.677], [6.619, 5.721, 21.902], [4.371, 2.182, 20.458], [1.259, 8.453, 19.848], [2.418, 2.17, 22.511], [0.453, 5.374, 19.788], [3.17, 0.242, 22.339], [6.491, 7.578, 23.746], [7.182, 8.388, 14.088], [9.284, 6.633, 19.046], [4.476, 4.817, 20.129], [6.811, -0.037, 21.959], [5.052, 3.794, 22.613], [0.25, 6.874, 17.616], [3.939, 6.239, 24.138], [3.33, 3.78, 21.528], [10.534, 9.624, 14.618], [3.879, -0.066, 16.517], [8.974, 8.964, 23.038], [10.318, 0.499, 22.482], [7.404, 2.354, 14.839], [9.33, 2.094, 24.716], [3.94, 7.241, 21.268], [2.266, 5.333, 22.104], [4.886, 0.985, 23.163], [1.49, 5.055, 18.078], [8.181, 0.042, 15.692], [8.608, 0.623, 23.597], [5.956, 5.19, 18.147], [10.603, 8.991, 21.731], [8.732, 3.75, 23.811], [3.054, 9.84, 18.304], [9.272, 9.657, 20.325], [4.463, 9.85, 20.672], [2.889, 7.366, 22.894], [1.884, 9.297, 22.642], [4.983, 3.376, 18.688], [8.257, 3.39, 18.762], [5.331, 2.139, 13.728], [4.449, 9.538, 14.692], [1.936, 3.107, 15.485], [9.733, 9.338, 17.317], [7.971, 8.414, 16.271], [5.712, 9.219, 13.349], [9.712, 1.363, 11.633], [2.403, 8.86, 16.043], [4.512, 6.361, 17.075], [3.439, 4.516, 17.515], [5.836, 9.867, 17.053], [6.637, 2.796, 17.546], [7.328, 3.578, 10.798], [2.182, 9.665, 13.841], [8.885, 1.784, 17.314], [0.789, 0.412, 17.915], [5.008, 6.14, 14.946], [10.204, 2.297, 14.981], [8.047, 5.224, 19.777], [6.266, 0.334, 12.868], [9.792, 8.1, 13.205], [6.922, 1.073, 16.651]]}, "notes_on_the_results": {"known_limit": "Where our DFT code holds a lanthanide's 4f shell in the core, it uses pslibrary's PAW files with an added f projector. That projector was set by agreement with VASP, so a repeat in VASP isn't wholly independent. "}, "run_times": ["melt and quench of 2 cells with the learned potential PET-MAD, 64 runs (166 atoms): 2,020 to 5,031 s each on 4 vCPUs (AMD EPYC, Intel Xeon).", "r²SCAN relaxation in our DFT code, 128 runs (166 atoms): 117 to 952 s each on 16 vCPUs (AMD EPYC, Intel Xeon).", "HSE06 single point in our DFT code, 4 runs (166 atoms): 514 to 1,185 s each on 16 vCPUs (AMD EPYC, Intel Xeon)."]}